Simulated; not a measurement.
{"formula": "MgRhZn6", "space_group": "P6/mmm", "property": "electric field gradients and quadrupole couplings", "method": {"name": "r²SCAN", "program": "dft", "known_error": "In our tests on 74 crystals, 83 quadrupole couplings of various elements lay typically 10% from the measured ones, and within 25% four times in five, though small ones can be far off."}, "notes": ["The gradients are for atoms at rest. Vzz is the tensor's principal value of largest size. A coupling is the size of eQVzz/h, for the isotope's tabulated quadrupole moment Q (Stone, IAEA, INDC(NDS)-0833, 2021)."], "caution": "Some of these results are doubtful; see the notes after them.", "values": {"sites": {"Mg": {"Vzz_1e21_V_per_m2": -1.84, "asymmetry": 0.0, "isotope": "25Mg", "quadrupole_coupling_size_MHz": 8.84, "highest_NQR_line_MHz": 2.65}, "Rh": {"Vzz_1e21_V_per_m2": 2.14, "asymmetry": 0.0}, "Zn": {"Vzz_1e21_V_per_m2": 6.05, "asymmetry": 0.27, "Vzz_axis": "along c (towards a neighbouring Zn)", "isotope": "67Zn", "quadrupole_coupling_size_MHz": 17.9, "highest_NQR_line_MHz": 5.28}}}, "structure": {"cell": {"a": 4.993, "c": 5.485}, "sites": [["Mg", "1a", 0, 0, 0], ["Rh", "1b", 0, 0, 0.5], ["Zn", "6i", 0.5, 0, 0.267]], "relaxed_in": "r²SCAN", "starting_structure": "a calculated one from the Alexandria database"}, "ground_state": {"method": "r²SCAN", "program": "dft", "energy_above_hull_meV_per_atom": 99, "magnetic_order": "none"}, "notes_on_the_results": {"notes": ["At Mg and Rh, a coarser mesh of k-points may change the gradient by up to a quarter, or by 0.04 × 10²¹ V/m² where it is small."]}, "run_times": {"this_property": ["r²SCAN single point with electric field gradients (8 atoms, 4,335 k-points): 11 s on 16 vCPUs (Intel Xeon).", "r²SCAN single point with electric field gradients (8 atoms, 2,028 k-points): 23 s on 4 vCPUs (Intel Xeon).", "Together these used 4.5 vCPU-minutes."]}}